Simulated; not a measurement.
{"formula": "Mg3(PO4)2·8H2O", "space_group": "C2/m", "property": "orbital make-up of the electronic states", "method": {"name": "r²SCAN+rVV10, with Löwdin's projections of the states", "program": "our DFT code", "known_error": "In our tests on 61 crystals, our DFT code and VASP agreed within 0.05 eV on a centre and 1 point on a share nine times in ten, but another choice of orbitals often changes a share by 10 to 60% of itself, and typically moves a centre by 0.1 eV, or by 0.3 for an early metal's d and 0.7 for a metal's p."}, "notes": ["Our DFT code projects the states on free atoms' orbitals, made orthogonal by Löwdin's method, and our own script averages over energy, so counts and shares are approximate.", "A shell's centre is the mean energy of the middle 80% of its filled states, over all its element's atoms, and its marks are the means around their 10% and 90% points. Its count includes its share of the bonds, so a formally empty shell has one too.", "What a shell has below the lowest energy that is counted, as in the 2s bands of N, O and F, is left out, so its count can be short.", "Energies are from the valence-band top, and states are counted down to −12 eV. A shell may have gaps between its marks, so its centre is a mean and needn't be a level. Weight in a distant band can pull a mark far out, and the centre too.", "The shares of the highest filled and the lowest empty state are means over any states that are degenerate with them. Those within 0.3 eV can differ, since a flatter band nearby can outweigh that state.", "The remaining notes are on the crystal's structure and ground state.", "The gap in r²SCAN+rVV10 is typically 20 to 30% too narrow, by our tests."], "caution": "Some of these results are doubtful; see the notes after them.", "structure": {"cell": {"a": 9.964, "b": 13.008, "c": 4.628, "beta": 104.97}, "sites": [["Mg", "2a", 0, 0, 0], ["Mg", "4g", 0, 0.3874, 0], ["H", "8j", 0.0381, 0.2152, 0.2825], ["H", "8j", 0.1261, 0.0824, 0.6376], ["H", "8j", 0.1289, 0.3009, 0.4863], ["H", "8j", 0.1895, 0.1285, 0.9572], ["P", "4i", 0.3143, 0, 0.3849], ["O", "4i", 0.1566, 0, 0.3759], ["O", "4i", 0.3961, 0, 0.7155], ["O", "8j", 0.1005, 0.273, 0.2821], ["O", "8j", 0.0998, 0.115, 0.8089], ["O", "8j", 0.1557, 0.4012, 0.7716]], "relaxed_in": "r²SCAN+rVV10", "starting_structure": "a calculated one from the Materials Project"}, "values": {"filled_shells": {"H 1s": {"electrons_per_atom": 0.4, "centre_eV": -6.9, "lower_mark_eV": -7.9, "upper_mark_eV": -4.1}, "P 3p": {"electrons_per_atom": 1.0, "centre_eV": -4.61, "lower_mark_eV": -5.8, "upper_mark_eV": -2.6}, "O 2p": {"electrons_per_atom": 5.1, "centre_eV": -3.14, "lower_mark_eV": -7.2, "upper_mark_eV": -0.5}}, "shares_within_0.3_eV_of_the_valence_band_top_percent": {"O 2p": 98, "the rest": 1}, "shares_within_0.3_eV_of_the_conduction_band_bottom_percent": {"H 1s": 38, "O 2p": 3, "the rest": 58}, "shares_of_the_highest_filled_state_percent": {"O 2p": 98, "H 1s": 1, "the rest": 1}, "shares_of_the_lowest_empty_state_percent": {"H 1s": 38, "O 2p": 2, "the rest": 60}}, "ground_state": {"method": "r²SCAN+rVV10", "program": "our DFT code", "energy_above_hull_meV_per_atom": 0, "magnetic_order": "none"}, "notes_on_the_results": {"notes": ["The rest of the states lies in shells that aren't named, such as most elements' outer s, or in no orbital, as between the atoms. At the conduction-band bottom it is so large that the named shells are a poor description. Most metals' empty p shells aren't projected on, so their neighbours' counts and shares take in part of that weight."]}, "run_times": {"this_property": ["Our DFT code, r²SCAN+rVV10 single point with density of states (37 atoms, 96 k-points, 637-point k-mesh for the density of states): 51 s on 16 vCPUs (AMD EPYC)."]}}